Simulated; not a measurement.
{"formula": "In2BiAs", "space_group": "I-42d", "property": "electron–phonon coupling and superconductivity", "method": {"name": "An attempt at harmonic phonons and their coupling to the electrons by linear response in r²SCAN, without spin–orbit coupling", "program": "dft", "known_error": "In our tests on 39 superconductors it gave 0.3 to 5.5 times the measured transition temperature, and typically 1.3 times, on 20 its λ was typically 1.5 times the value inferred from experiment, and a few metals that hardly superconduct, or don't, got transitions of up to 12 K."}, "notes": ["The run wasn't on the structure given, but on the one to which it relaxes again in r²SCAN without dispersion forces."], "caution": "The crystal's structure or ground state is in some doubt; see the notes after the results.", "values": {"electron_phonon_coupling_lambda": null, "superconducting_temperature_K": null}, "structure": {"cell": {"a": 6.406, "c": 12.705}, "sites": [["In", "8d", 0.2818, 0.25, 0.125], ["Bi", "4a", 0, 0, 0], ["As", "4b", 0, 0, 0.5]], "relaxed_in": "r²SCAN+rVV10", "starting_structure": "a calculated one from the Alexandria database"}, "ground_state": {"method": "r²SCAN+rVV10", "program": "dft", "energy_above_hull_meV_per_atom": 20, "magnetic_order": "none"}, "notes_on_the_results": {"notes": ["No value is given. On its mesh of k-points, and without spin–orbit coupling, r²SCAN gives it a gap of about 0.1 eV, so the linear response wasn't started. The crystal may be a semiconductor, or a semimetal whose small pockets that mesh misses.", "The remaining notes are on the crystal's structure and ground state.", "The ground state's bands, in r²SCAN+rVV10, touch or overlap only slightly, and that functional can close a real gap."]}, "run_times": {"this_property": ["r²SCAN single point, 2 runs (8 atoms): 6 s (147 k-points) and 8 s (32 k-points) on 4 vCPUs.", "r²SCAN relaxation (8 atoms, 75 k-points, 4 steps): 17 s on 4 vCPUs (Intel Xeon Platinum 8488C).", "Together these used 2.1 vCPU-minutes."]}}